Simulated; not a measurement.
{"fragment": "star-C4", "formula": "C4", "abbreviations": {"star-C4": "three bare carbon atoms around a fourth, C4"}, "face": "CsCl-type RuSi(110)", "about": "Part of a survey of atoms and small clusters of C, B, Si and P, some with N or O, which a precursor or co-reactant might leave in the thermal atomic layer deposition of RuSi on itself. The slab was cut from the crystal at rev-vdW-DF2's lattice (a = 2.931 Å), and is 6.3 Å thick, with its lowest 50% of atoms held and Ru and Si outermost. In rev-vdW-DF2 it had the lowest surface energy of 8 endings of 5 low-index faces that aren't polar, each in its smallest cell, at chemical potentials midway between those of the film's equilibria with its two neighbouring solids. In rev-vdW-DF2's tests of this slab with Cl, CO and an adatom, a finer k-mesh than the energies' moved an energy of adsorption by up to 0.03 eV (1.5%), a wider cell (where the site was the same) by 0.02 eV (1.1%), and more held layers by 0.04 eV (2.2%), where the percentages are of those energies' mean size. The film is taken to be this form of the crystal, though it may grow in another, or be amorphous.", "method": "Plane-wave PAW DFT. rev-vdW-DF2 made the structures and vibrations, from starts that learned potentials proposed, and r²SCAN+rVV10, optB88-vdW and RPBE are single points on those structures. optB88-vdW is close kin to rev-vdW-DF2, so their agreement shows little, and RPBE has no dispersion, so it binds large fragments too weakly. A star marks what is adsorbed. Each fragment is alone in its cell on a clean face, where a film that grows is crowded and rough. Energies are electronic, with no zero-point energy unless they say so. The slab is Ru32Si32, with its lowest 32 atoms held, in a cell of 0.97 nm² by 20 Å, with a dipole correction. Its k-mesh is 2×2 shifted for structures and 3×3 for energies, which are extrapolated from a Gaussian smearing of 0.2 eV. Each energy had a search for lower electronic states. rev-vdW-DF2's also tested for a magnet, and the other methods have spin only where it found one. Free molecules and solids were relaxed in rev-vdW-DF2 too, in cells and meshes of their own, and each method has one cutoff for them and the slab. Atoms count as bonded within 1.22 times the sum of their covalent radii plus 0.1 Å, and hollows of different stacking aren't told apart. Wavenumbers are with the slab held still, so by the reduced mass the stretch of a bond to one of its atoms is too low, by up to about half where that atom is much the lighter.", "search": "The learned potential PET-MAD relaxed 112 starts, which were made by docking it at random sites. It then tried 64 changes to the lowest. Another learned potential relaxed 144 more starts. DFT relaxed 2 of the proposed structures.", "known_errors": ["Against 9 binding energies of H, O and small molecules on Ru, Rh and Ir, derived from measurements, the mean absolute error was 0.33 eV (29% of the mean size) in rev-vdW-DF2, 0.49 (43%) in r²SCAN+rVV10, 0.33 (29%) in optB88-vdW and 0.29 (25%) in RPBE. In rev-vdW-DF2, all of them were too strong. RPBE's error is mostly that of NH₃ and two alkanes, which it binds too weakly or not at all. In rev-vdW-DF2, 7 differences between them of over 0.2 eV (0.61 on average) were 25% off, and 100% had the right sign. So rev-vdW-DF2 missed our pass mark (0.2 eV and 25%, with differences under 50% off and 85% right in sign). Trends between faces are barely tested. No measured case had a halogen, a precursor or a large ligand, or was on Mo or a compound.", "No measured case had B, Si, P, a bare cluster or a C–C scission, and the error in an energy of formation grows with each atom.", "A random 75 early fragments were searched again, about three times as hard and from another seed. In rev-vdW-DF2 that found a state over 0.1 eV lower (3% of a mean formation energy) in 6 of them, by at most 0.8 eV. The larger ones among them had had about 50 to 65 starts on PET-MAD, where later ones have 112."], "first_starts_that_became_something_else_on_PET-MAD": {"CCCC*": 24, "cyclo[C(C)CC]*": 7}, "formation_energy_eV": {"reaction": "4 CH4(g) → star-C4* + 8 H2(g)", "rev-vdW-DF2": 8.52, "r²SCAN+rVV10": 9.45, "optB88-vdW": 8.45, "RPBE": 9.91, "range": "1.46 eV, 16% of their mean size (1.00 eV without RPBE)", "signs": "agree"}, "formation_energy_per_atom_eV": {"rev-vdW-DF2": 2.13, "r²SCAN+rVV10": 2.36, "optB88-vdW": 2.11, "RPBE": 2.48}, "in_rev-vdW-DF2": {"bonded": "C to 2 Ru and 1 Si (×2); C to 1 Ru; C to 1 Ru and 2 Si", "bonds_to_the_slab_Å": {"C1–Si(s)": [1.86], "C1–Ru(s)": [2.12, 2.14], "C2–Ru(s)": [2.02], "C3–Si(s)": [1.86], "C3–Ru(s)": [2.12, 2.14], "C4–Si(s)": [1.91, 1.91], "C4–Ru(s)": [2.22]}, "own_bonds_Å": {"C1–C2": 1.5, "C2–C3": 1.5, "C2–C4": 1.47}, "bader_charge_e": -3.39, "bader_charges_e": {"C1": -1.0, "C2": -0.05, "C3": -1.0, "C4": -1.34}, "work_function_eV": {"clean": 5.14, "with_it": 5.23}, "d_band_centre_of_the_bonded_atoms_when_clean_eV": -1.33, "largest_move_of_a_slab_atom_Å": 0.66, "wavenumbers_cm-1": "369 446 478 489 538 565 645 742 747 967 1031 1079", "poses_and_their_eV_above_it_on_the_structures_mesh": [["C to 2 Ru and 1 Si (×2); C to 1 Ru; C to 1 Ru and 2 Si", 0.0], ["C to 1 Ru and 1 Si; C to 1 Ru; C to 2 Ru and 1 Si (×2)", 1.56]], "structure_Å": "C1 0.00 0.00 1.04; C2 -0.24 -1.36 1.61; C3 -1.45 -2.05 1.04; C4 0.96 -2.21 1.60; Si(s) -1.17 1.07 0.07; Ru(s) 1.66 0.75 -0.05; Ru(s) 0.11 -1.61 -0.36; Si(s) -2.84 -1.30 0.07; Ru(s) -1.60 -3.86 -0.05; Si(s) 2.50 -1.62 0.64; Si(s) 0.91 -3.87 0.64"}, "run_times": ["a search for a fragment's poses with the learned potential PET-MAD (68 atoms): 289 s on 16 vCPUs (AMD EPYC).", "relaxations with a learned potential, and not DFT (68 atoms): 9 s on one shared H100.", "rev-vdW-DF2 relaxation of a slab, 3 runs (64 to 68 atoms): 22 to 70 s each on 16 vCPUs (AMD EPYC).", "rev-vdW-DF2 single point on a slab, with a search for lower electronic states, 3 runs (64 to 68 atoms): 17 to 205 s each on 16 vCPUs (AMD EPYC, Intel Xeon).", "r²SCAN+rVV10 single point on a slab, with a search for lower electronic states, 2 runs (64 to 68 atoms): 117 to 186 s each on 16 vCPUs (Intel Xeon).", "optB88-vdW single point on a slab, with a search for lower electronic states, 2 runs (64 to 68 atoms): 28 s each on 16 vCPUs (AMD EPYC).", "RPBE single point on a slab, with a search for lower electronic states, 2 runs (64 to 68 atoms): 21 to 24 s each on 16 vCPUs (AMD EPYC).", "rev-vdW-DF2 force constants of an adsorbate by finite differences in the DFT code (68 atoms): 327 s on 16 vCPUs (Intel Xeon)."]}